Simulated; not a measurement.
{"fragment": "CpH", "formula": "C5H6", "abbreviations": {"CpH": "cyclopentadiene, C5H6"}, "face": "IrSi(011)", "about": "Part of a network of reactions for the thermal atomic layer deposition of IrSi on itself. The slab was cut from the crystal at rev-vdW-DF2's lattice (a = 5.556, b = 3.295, c = 6.265 Å), and is 7.4 Å thick, with its lowest 50% of atoms held and Si outermost. In rev-vdW-DF2 it had the lowest surface energy, by only 1 to 3%, of 38 endings of 9 low-index faces that aren't polar, each in its smallest cell, at chemical potentials midway between those of the film's equilibria with its two neighbouring solids. In rev-vdW-DF2's tests of this slab with Cl, CO and an adatom, a finer k-mesh than the energies' moved an energy of adsorption by up to 0.03 eV (1.6%), and more held layers by 0.07 eV (4.1%), where the percentages are of those energies' mean size.", "method": "Plane-wave PAW DFT. rev-vdW-DF2 made the structures and vibrations, from starts that learned potentials proposed, and r²SCAN+rVV10, optB88-vdW and RPBE are single points on those structures. optB88-vdW is close kin to rev-vdW-DF2, so their agreement shows little, and RPBE has no dispersion, so it binds large fragments too weakly. A star marks what is adsorbed. Each fragment is alone in its cell on a clean face, where a film that grows is crowded and rough. Energies are electronic, with no zero-point energy unless they say so. The slab is Ir48Si48, with its lowest 48 atoms held, in a cell of 1.57 nm² by 25 Å, with a dipole correction. Its k-mesh is 2×2 shifted for structures and 2×2 shifted for energies, which are extrapolated from a Gaussian smearing of 0.2 eV. Each energy had a search for lower electronic states. rev-vdW-DF2's also tested for a magnet, and the other methods have spin only where it found one. Free molecules and solids were relaxed in rev-vdW-DF2 too, in cells and meshes of their own, and each method has one cutoff for them and the slab. Atoms count as bonded within 1.22 times the sum of their covalent radii plus 0.1 Å, and hollows of different stacking aren't told apart. Wavenumbers are with the slab held still, so by the reduced mass the stretch of a bond to one of its atoms is too low, by up to about half where that atom is much the lighter.", "search": "The learned potential PET-MAD relaxed 112 starts, which were made by docking it at random sites. It then tried 96 changes to the lowest. Another learned potential relaxed 144 more starts. DFT relaxed 4 of the proposed structures.", "known_errors": ["Against 9 binding energies of H, O and small molecules on Ru, Rh and Ir, derived from measurements, the mean absolute error was 0.33 eV (29% of the mean size) in rev-vdW-DF2, 0.49 (43%) in r²SCAN+rVV10, 0.33 (29%) in optB88-vdW and 0.29 (25%) in RPBE. In rev-vdW-DF2, all of them were too strong. RPBE's error is mostly that of NH₃ and two alkanes, which it binds too weakly or not at all. In rev-vdW-DF2, 7 differences between them of over 0.2 eV (0.61 on average) were 25% off, and 100% had the right sign. So rev-vdW-DF2 missed our pass mark (0.2 eV and 25%, with differences under 50% off and 85% right in sign). Trends between faces are barely tested. No measured case had a halogen, a precursor or a large ligand, or was on Mo or a compound.", "A random 75 early fragments were searched again, about three times as hard and from another seed. In rev-vdW-DF2 that found a state over 0.1 eV lower (3% of a mean formation energy) in 6 of them, by at most 0.8 eV. The larger ones among them had had about 50 to 65 starts on PET-MAD, where later ones have 112."], "first_starts_that_became_something_else_on_PET-MAD": {"cyclo[CCHCH2CHCH]* + H*": 3}, "adsorption_energy_eV": {"reaction": "CpH(g) → CpH*", "rev-vdW-DF2": -1.88, "r²SCAN+rVV10": -2.28, "optB88-vdW": -1.73, "RPBE": -0.68, "range": "1.60 eV, 97% of their mean size (0.55 eV without RPBE)", "signs": "agree"}, "formation_energy_eV": {"reaction": "5 CH4(g) → CpH* + 7 H2(g)", "rev-vdW-DF2": 4.12, "r²SCAN+rVV10": 4.48, "optB88-vdW": 4.24, "RPBE": 5.82, "range": "1.70 eV, 36% of their mean size (0.36 eV without RPBE)", "signs": "agree"}, "desorption": {"about": "Whole, by detailed balance with an ideal gas, assuming that every collision sticks with no barrier, on 15 sites a nm². It may react sooner. The adsorbate's atoms vibrate harmonically on a rigid slab, with imaginary modes and those under 50 cm⁻¹ raised to that, which understates the entropy of what is loosely bound.", "°C": [200, 300, 400], "rev-vdW-DF2_zero_point_change_on_adsorbing_eV": 0.06, "free_energy_of_adsorption_at_10_Pa_eV": {"rev-vdW-DF2": [-0.44, -0.15, 0.14], "r²SCAN+rVV10": [-0.83, -0.54, -0.25], "optB88-vdW": [-0.29, 0.0, 0.29], "RPBE": [0.76, 1.05, 1.34]}, "log10_rate_constant_per_s": {"rev-vdW-DF2": [-0.7, 2.7, 5.0], "r²SCAN+rVV10": [-4.9, -0.8, 2.0], "optB88-vdW": [0.9, 4.0, 6.1], "RPBE": [12.1, 13.2, 14.0], "range": [17.0, 14.0, 12.0], "range_without_RPBE": [5.8, 4.8, 4.1]}}, "in_rev-vdW-DF2": {"bonded": "C to 1 Ir (×2); C to 1 Si (×2)", "bonds_to_the_slab_Å": {"C1–Ir(s)": [2.47], "C3–Ir(s)": [2.33], "C5–Si(s)": [1.91], "C10–Si(s)": [1.93]}, "own_bonds_Å": {"C1–C3": 1.4, "C3–C5": 1.52, "C5–C7": 1.56, "C1–C10": 1.51, "C7–C10": 1.55}, "bader_charge_e": -1.12, "bader_charges_e": {"C1": -0.1, "C3": -0.1, "C5": -0.6, "C7": 0.04, "C10": -0.57}, "work_function_eV": {"clean": 4.95, "with_it": 4.54}, "d_band_centre_of_the_bonded_atoms_when_clean_eV": -2.14, "largest_move_of_a_slab_atom_Å": 0.23, "wavenumbers_cm-1": "112 167 200 255 275 379 513 614 698 740 783 856 865 895 912 934 989 1016 1044 1062 1150 1180 1221 1247 1304 1394 1425 2927 2975 2983 2999 3078 3098", "poses_and_their_eV_above_it_on_the_structures_mesh": [["C to 1 Ir (×2); C to 1 Si (×2)", 0.0], ["C to 1 Ir (×2); C to 1 Si (×2)", 0.05], ["C to 1 Si (×2); C to 1 Ir (×2)", 0.41]], "structure_Å": "C1 0.00 0.00 1.71; H2 -1.05 -0.31 1.74; C3 0.43 1.33 1.58; H4 -0.25 2.18 1.60; C5 1.90 1.46 1.93; H6 2.10 2.28 2.64; C7 2.27 0.05 2.50; H8 2.27 0.11 3.60; H9 3.27 -0.28 2.18; C10 1.15 -0.91 2.04; H11 0.91 -1.71 2.75; Ir(s) 0.38 0.63 -0.65; Si(s) 2.54 1.78 0.16; Si(s) 1.28 -1.52 0.21"}, "run_times": ["a search for a fragment's poses with the learned potential PET-MAD (107 atoms): 676 s on 16 vCPUs (AMD EPYC).", "relaxations with a learned potential, and not DFT (107 atoms): 18 s on one shared H100.", "rev-vdW-DF2 relaxation of a slab, 5 runs (96 to 107 atoms): 55 to 371 s each on 16 vCPUs (AMD EPYC, Intel Xeon).", "rev-vdW-DF2 single point on a slab, with a search for lower electronic states, 3 runs (96 to 107 atoms): 29 to 280 s each on 16 vCPUs (AMD EPYC).", "r²SCAN+rVV10 single point on a slab, with a search for lower electronic states, 2 runs (96 to 107 atoms): 116 to 192 s each on 16 vCPUs (AMD EPYC).", "optB88-vdW single point on a slab, with a search for lower electronic states, 2 runs (96 to 107 atoms): 31 to 40 s each on 16 vCPUs (AMD EPYC).", "RPBE single point on a slab, with a search for lower electronic states, 2 runs (96 to 107 atoms): 21 to 41 s each on 16 vCPUs (AMD EPYC).", "rev-vdW-DF2 force constants of an adsorbate by finite differences in the DFT code, 2 runs (107 atoms): 489 to 3,087 s each on 16 vCPUs (AMD EPYC, Intel Xeon)."]}